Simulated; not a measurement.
{"formula": "ZnCo3F8", "space_group": "C222", "property": "phonon spectrum", "method": {"name": "harmonic phonons by finite displacements in r²SCAN+U", "program": "The DFT code for the forces and phonopy 4.13 for the interpolation, with our own scripts for the force constants and sums", "known_error": "In our tests of r²SCAN on magnetic insulators, mostly with a U, the highest optical frequency at Γ, without any longitudinal shift, was typically 1% from the measured one and at worst 35% (17 crystals), and the entropy, which lacks the spins' part, up to 22% too low (4)."}, "notes": ["The force constants are from frozen waves at 8 distinct wavevectors, on a superlattice that is at least 10 Å across.", "Its magnetic state has less symmetry than its space group, as has any distortion that comes with it, which can split modes, and where it makes two kinds of one named point, the softer is listed.", "The LO–TO splitting is from Born charges and ε∞ found by perturbation theory with PBEsol+U, on the crystal as relaxed in PBEsol+U, with a U of 3.32 eV on Co, so the longitudinal modes and the highest frequency are less sure than the rest.", "The optical frequencies at Γ are without the shift of the longitudinal modes.", "The sums over the modes are given whether or not the crystal survives to each temperature, and leave out anharmonicity, thermal expansion and the spins' part.", "The forces are those of its calculated ferrimagnetic order at 0 K.", "An instability between the calculated wavevectors could be missed, as could a weak one to a uniform strain.", "The Debye temperature is that of a Debye spectrum with the same mean frequency, and can lie far from the usual one, which rests on the sound waves.", "The dispersion's lines are in the reciprocal axes of the conventional cell, and run from Γ up to the wave that doubles the primitive cell. A point with * is interpolated, which is least sure for the lowest branches, and can make a real mode imaginary. At ζ = 0 the longitudinal modes have their shift for that direction. The moments make some equivalent directions unlike. Each line is only one of those, and its indices don't say which.", "Wavevectors q are in the reciprocal axes of the conventional cell. After ≡ comes the shortest equivalent one.", "The remaining notes are on the crystal's structure and ground state.", "In our tests on five chlorides and bromides, the gap in r²SCAN with a U was up to 1.5 eV too narrow. We have tested no fluoride, whose gap may be several eV too narrow.", "r²SCAN+U can choose the wrong magnetic order, or give one to a crystal that really has none."], "caution": "Some of these results are doubtful; see the notes after them.", "structure": {"cell": {"a": 5.436, "b": 9.515, "c": 6.083}, "sites": [["Zn", "2a", 0, 0, 0], ["Co", "2d", 0, 0, 0.5], ["Co", "4k", 0.25, 0.25, 0.2487], ["F", "4g", 0, 0.215, 0], ["F", "4h", 0, 0.2145, 0.5], ["F", "8l", 0.2403, 0.0339, 0.2474]], "relaxed_in": "r²SCAN+U (U = 2.3 eV on Co)", "starting_structure": "a calculated one from the Alexandria database"}, "values": {"has_imaginary_modes": false, "highest_frequency_cm-1": 501, "optical_frequencies_at_gamma_cm-1": [73, 83, 123, 146, 148, 148, 155, 191, 209, 211, 231, 234, 237, 274, 275, 281, 285, 290, 298, 317, 319, 327, 348, 354, 357, 368, 378, 394, 408, 410, 415, 427, 481], "highest_longitudinal_frequency_at_gamma_cm-1": 501, "frequencies_at_zone_boundary_cm-1": {"q = (0, 0, 1/2)": [41, 46, 89, 90, 122, 124, 133, 136, 140, 140, 199, 215, 218, 225, 250, 254, 263, 263, 278, 285, 292, 303, 306, 317, 321, 331, 363, 375, 381, 387, 388, 401, 427, 434, 492, 496], "q = (1, 0, 0) ≡ (0, 1, 0)": [42, 65, 82, 88, 96, 117, 123, 137, 146, 148, 163, 204, 212, 226, 229, 232, 239, 251, 273, 297, 303, 325, 341, 341, 348, 352, 361, 370, 378, 392, 411, 416, 422, 422, 442, 477], "q = (1/2, 1/2, 0)": [45, 72, 98, 113, 115, 120, 125, 142, 155, 173, 179, 186, 198, 202, 236, 258, 262, 263, 280, 286, 292, 299, 323, 331, 341, 351, 358, 371, 384, 387, 391, 414, 418, 422, 470, 478], "q = (1/2, 1/2, 1/2)": [49, 70, 91, 105, 124, 128, 143, 147, 162, 165, 169, 182, 190, 206, 239, 248, 250, 269, 275, 285, 294, 308, 333, 344, 344, 368, 371, 371, 378, 382, 404, 410, 421, 440, 444, 454], "q = (1, 0, 1/2) ≡ (0, 1, 1/2)": [78, 83, 87, 89, 120, 123, 126, 132, 144, 153, 185, 186, 217, 220, 222, 224, 264, 265, 271, 280, 307, 312, 330, 338, 343, 344, 363, 363, 365, 379, 386, 401, 444, 451, 468, 481]}, "dispersion_cm-1": {"(ζ, 0, 0)": {"ζ = 0": [0, 0, 0, 73, 83, 123, 146, 148, 152, 156, 191, 211, 222, 231, 234, 237, 274, 275, 281, 285, 290, 298, 317, 319, 327, 354, 356, 366, 378, 391, 394, 410, 415, 427, 474, 481], "ζ = 1/2*": [65, 80, 80, 110, 118, 120, 127, 132, 155, 174, 177, 199, 202, 211, 225, 243, 261, 264, 279, 286, 294, 311, 331, 336, 340, 342, 361, 375, 385, 389, 390, 401, 420, 425, 469, 474], "ζ = 1": [42, 65, 82, 88, 96, 117, 123, 137, 146, 148, 163, 204, 212, 226, 229, 232, 239, 251, 273, 297, 303, 325, 341, 341, 348, 352, 361, 370, 378, 392, 411, 416, 422, 422, 442, 477]}, "(0, ζ, 0)": {"ζ = 0": [0, 0, 0, 73, 83, 123, 147, 148, 148, 156, 191, 209, 211, 231, 234, 237, 275, 276, 281, 286, 290, 298, 317, 319, 348, 352, 354, 368, 377, 394, 408, 410, 415, 427, 466, 481], "ζ = 1/2*": [34, 35, 73, 79, 83, 110, 134, 144, 148, 154, 175, 210, 214, 225, 235, 242, 248, 264, 269, 293, 297, 309, 328, 344, 348, 350, 359, 369, 370, 393, 410, 416, 417, 425, 455, 480], "ζ = 1": [42, 65, 82, 88, 96, 117, 123, 137, 146, 148, 163, 204, 212, 226, 229, 232, 239, 251, 273, 297, 303, 325, 341, 341, 348, 352, 361, 370, 378, 392, 411, 416, 422, 422, 442, 477]}, "(0, 0, ζ)": {"ζ = 0": [0, 0, 0, 73, 83, 123, 146, 148, 148, 155, 191, 209, 219, 231, 234, 237, 274, 275, 282, 285, 290, 298, 317, 319, 327, 348, 357, 368, 378, 394, 403, 408, 410, 427, 481, 501], "ζ = 1/4*": [28, 31, 74, 82, 87, 119, 133, 146, 150, 166, 179, 218, 223, 227, 234, 249, 266, 276, 277, 282, 297, 300, 308, 314, 329, 341, 359, 369, 378, 390, 401, 403, 418, 432, 485, 500], "ζ = 1/2": [41, 46, 89, 90, 122, 124, 133, 136, 140, 140, 199, 215, 218, 225, 250, 254, 263, 263, 278, 285, 292, 303, 306, 317, 321, 331, 363, 375, 381, 387, 388, 401, 427, 434, 492, 496]}}, "density_of_states": {"bin_width_cm-1": 25, "percent_of_modes": [0, 2, 3, 6, 6, 7, 5, 5, 6, 6, 7, 6, 5, 8, 8, 7, 5, 4, 3, 2]}, "mean_frequency_cm-1": 265, "mean_frequency_by_element_cm-1": {"Zn": 191, "Co": 212, "F": 294}, "debye_temperature_of_the_mean_frequency_K": 508, "widest_gap_cm-1": 0, "zero_point_energy_meV_per_atom": 49.2, "vibrational_free_energy_meV_per_atom": {"50 K": 49, "100 K": 47, "200 K": 35, "298 K": 14, "600 K": -89, "1000 K": -284}, "vibrational_entropy_J_per_K_mol_atoms": {"50 K": 1.8, "100 K": 6.4, "200 K": 16.3, "298 K": 24.2, "600 K": 40.3, "1000 K": 52.7}, "isochoric_heat_capacity_J_per_K_mol_atoms": {"50 K": 3.8, "100 K": 10.0, "200 K": 18.2, "298 K": 21.4, "600 K": 24.0, "1000 K": 24.6}, "isochoric_specific_heat_at_298_K_J_per_g_K": 0.652, "mean_on_site_force_constant_N_per_m": {"Zn": 191, "Co": 201, "F": 111}, "rms_displacement_along_one_axis_at_298_K_Å": {"Zn": 0.102, "Co": 0.097, "F": 0.113}, "rms_displacement_along_one_axis_at_0_K_Å": {"Zn": 0.045, "Co": 0.044, "F": 0.063}, "rms_displacement_by_axis_at_298_K_Å": {"Zn": {"a": 0.122, "b": 0.097, "c": 0.084}, "Co": {"a": 0.107, "b": 0.1, "c": 0.084}, "F": {"a": 0.119, "b": 0.109, "c": 0.111}}}, "ground_state": {"method": "r²SCAN+U", "program": "dft", "energy_above_hull_meV_per_atom": 86, "magnetic_order": "ferrimagnetic", "kind_of_order_is_decided_in_this_method": false}, "notes_on_the_results": {"notes": ["The zone's boundary is listed only where a wave doubles the cell. The softest mode there has 36% of its kinetic energy on F, 35% on Zn and 29% on Co. Zn moves furthest.", "The spectrum has no gap wider than 6 cm⁻¹.", "Its d or f orbitals are ordered, and how its modes split depends on which of their states the search found.", "The remaining notes are on the crystal's structure and ground state.", "The magnetic order is undecided, since the lowest states are too close to rank with confidence."]}, "run_times": {"this_property": ["r²SCAN+U single point, 41 runs (12 atoms, 64 k-points, spin-polarised): 74 s to 2.7 min each on 4 vCPUs (Intel Xeon), summing to 66 min.", "r²SCAN+U single point, 132 runs (24 atoms, 32 k-points, spin-polarised): 20 s to 2.2 min each on 16 vCPUs, summing to 97 min.", "PBEsol+U single point, 5 runs (12 atoms, spin-polarised): from 10 s (32 k-points, light settings) to 57 s (240 k-points) on 4 vCPUs (Intel Xeon), summing to 2.4 min.", "PBEsol+U search for the lowest filling of the orbitals, 2 runs (12 atoms, 20 k-points, spin-polarised, light settings): 12 s to 2.3 min each on 4 vCPUs (Intel Xeon).", "PBEsol+U relaxation (12 atoms, 60 k-points, spin-polarised, 4 steps): 33 s on 4 vCPUs (Intel Xeon).", "PBEsol+U single point with band energies, 2 runs (12 atoms, 240 k-points, spin-polarised): 41 s (bands at 148 k-points) and 43 s (bands at 20 k-points) on 16 vCPUs.", "PBEsol+U DFPT permittivity and Born charges with their ground state (12 atoms, 60 k-points, spin-polarised): 3.8 min on 16 vCPUs (Intel Xeon).", "phonopy, phonon spectrum and thermal properties from given force constants (12 atoms): 8 s on 4 vCPUs (Intel Xeon).", "phonopy, phonon density of states from given force constants (12 atoms): 4 s on 4 vCPUs (Intel Xeon).", "phonopy, phonon dispersion from given force constants (12 atoms): 2 s on 4 vCPUs (Intel Xeon).", "Together these used 32 vCPU-hours."]}}